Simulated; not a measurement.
{"formula": "GaAlAs2", "space_group": "P-4m2", "property": "electric field gradients and quadrupole couplings", "method": {"name": "r²SCAN", "program": "dft", "known_error": "In our tests on 74 crystals, 83 quadrupole couplings of various elements lay typically 10% from the measured ones, and within 25% four times in five, though small ones can be far off."}, "notes": ["The gradients are for atoms at rest. Vzz is the tensor's principal value of largest size. A coupling is the size of eQVzz/h, for the isotope's tabulated quadrupole moment Q (Stone, IAEA, INDC(NDS)-0833, 2021).", "The remaining notes are on the crystal's structure and ground state.", "The gap in r²SCAN is typically 20 to 30% too narrow, by our tests."], "caution": "Some of these results are doubtful; see the notes after them.", "structure": {"cell": {"a": 4.014, "c": 5.667}, "sites": [["Ga", "1a", 0, 0, 0], ["Al", "1c", 0.5, 0.5, 0.5], ["As", "2g", 0, 0.5, 0.2506]], "relaxed_in": "r²SCAN", "starting_structure": "a calculated one from the Open Quantum Materials Database"}, "values": {"sites": {"Ga": {"Vzz_1e21_V_per_m2": -0.055, "asymmetry": 0.0, "isotope": "69Ga", "quadrupole_coupling_size_MHz": 0.226, "highest_NQR_line_MHz": 0.113}, "Al": {"Vzz_1e21_V_per_m2": 0.038, "asymmetry": 0.0, "isotope": "27Al", "quadrupole_coupling_size_MHz": 0.133, "highest_NQR_line_MHz": 0.04}, "As": {"Vzz_1e21_V_per_m2": -5.06, "asymmetry": 0.94, "Vzz_axis": "at right angles to c", "isotope": "75As", "quadrupole_coupling_size_MHz": 38.1, "highest_NQR_line_MHz": 21.7}}}, "ground_state": {"method": "r²SCAN", "program": "dft", "energy_above_hull_meV_per_atom": 4, "magnetic_order": "none"}, "notes_on_the_results": {"notes": ["By Löwdin's projections, As's p orbital along the axis of Vzz holds 1.30 electrons, and the two across it 1.24 each on average. These counts move charge from anions to cations, so they compare only between sites with like neighbours, and to about 0.03 electron. So small an imbalance says little about the gradient.", "Where the asymmetry is near 1, Vzz's sign and axis say little."]}, "run_times": {"this_property": ["r²SCAN single point with electric field gradients (4 atoms, 392 k-points): 3 s on 4 vCPUs (AMD EPYC).", "r²SCAN single point (4 atoms, 392 k-points): 10 s on 4 vCPUs (AMD EPYC).", "Together these used 52 vCPU-seconds."]}}